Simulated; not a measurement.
{"formula": "RbSn2VF8", "space_group": "P-1", "property": "electric field gradients and quadrupole couplings", "method": {"name": "r²SCAN+U+rVV10 (U = 1 eV on V)", "program": "dft", "known_error": "In our tests on 74 crystals, none a known magnet or with a U, 83 quadrupole couplings lay typically 10% from the measured ones, but small ones can be far off, and in four salts with nearly degenerate d orbitals Fe's Mössbauer splittings were mostly 1.6 to 3 times too large."}, "notes": ["The gradients are for atoms at rest. Vzz is the tensor's principal value of largest size. A coupling is the size of eQVzz/h, for the isotope's tabulated quadrupole moment Q (Stone, IAEA, INDC(NDS)-0833, 2021). A site's number counts its element's sites in the structure's order.", "Spin–orbit coupling is left out, which can move the gradients at and beside Sn. In our tests it moved some heavy elements' by next to nothing, and Bi's in Bi₂Se₃ by over half.", "The gradients are those of the magnetic state, whose order, uneven filling of the orbitals or slight distortion can give a site a gradient or an asymmetry that the structure's symmetry forbids. Where it makes a site's atoms differ, the largest is given. An NQR line leaves out the hyperfine field of that order, which would split it.", "The remaining notes are on the crystal's structure and ground state.", "In our tests on five chlorides and bromides, the gap in r²SCAN with a U was up to 1.5 eV too narrow. We have tested no fluoride, whose gap may be several eV too narrow.", "r²SCAN+U+rVV10 can choose the wrong magnetic order, or give one to a crystal that really has none."], "caution": "Some of these results are doubtful; see the notes after them.", "structure": {"cell": {"a": 4.946, "b": 6.323, "c": 7.343, "alpha": 108.37, "beta": 116.89, "gamma": 83.24}, "sites": [["Rb", "1a", 0, 0, 0], ["Sn", "2i", 0.5194, 0.5506, 0.2558], ["V", "1b", 0, 0, 0.5], ["F", "2i", 0.0527, 0.2495, 0.4243], ["F", "2i", 0.3621, 0.1409, 0.772], ["F", "2i", 0.2425, 0.8299, 0.3665], ["F", "2i", 0.2092, 0.5581, -0.0674]], "relaxed_in": "r²SCAN+U+rVV10 (U = 1 eV on V)", "starting_structure": "a calculated one from the Alexandria database"}, "values": {"sites": {"Rb": {"Vzz_1e21_V_per_m2": 6.71, "asymmetry": 0.51, "isotope": "87Rb", "quadrupole_coupling_size_MHz": 21.7, "highest_NQR_line_MHz": 11.3}, "Sn": {"Vzz_1e21_V_per_m2": -18.0, "asymmetry": 0.22}, "V": {"Vzz_1e21_V_per_m2": -8.43, "asymmetry": 0.08, "Vzz_axis": "towards a neighbouring F", "isotope": "51V", "quadrupole_coupling_size_MHz": 10.6, "highest_NQR_line_MHz": 2.27}, "F1": {"Vzz_1e21_V_per_m2": 4.15, "asymmetry": 0.48}, "F2": {"Vzz_1e21_V_per_m2": -7.29, "asymmetry": 0.77}, "F3": {"Vzz_1e21_V_per_m2": 9.36, "asymmetry": 0.39}, "F4": {"Vzz_1e21_V_per_m2": -5.94, "asymmetry": 0.93}}}, "ground_state": {"method": "r²SCAN+U+rVV10", "program": "dft", "energy_above_hull_meV_per_atom": 21, "magnetic_order": "ferromagnetic", "kind_of_order_is_decided_in_this_method": false}, "notes_on_the_results": {"notes": ["By Löwdin's projections, V's d orbitals hold 3.11 electrons, and dxy + dx²−y² − (dxz + dyz)/2 − dz² is −0.70, with z along the axis of Vzz. These counts move charge from anions to cations, so they compare only between sites with like neighbours, and to about 0.03 electron. A positive imbalance makes Vzz more positive, but uneven p orbitals, which aren't counted, often outweigh it.", "Where the asymmetry is near 1, Vzz's sign and axis say little.", "The remaining notes are on the crystal's structure and ground state.", "The crystal's relaxation moved far from the starting structure.", "The crystal's strongest bonds, judged by their lengths, formed layers before its relaxation, and now form a three-dimensional network.", "The magnetic order is undecided, since the lowest states are too close to rank with confidence.", "The gap depends on the order: in r²SCAN+U+rVV10 and on the same k-points, another state, with opposed spins and no net moment, has a gap that is 0.06 eV wider.", "The electrons with a U may settle in several states, and this is the lowest that a search found in this cell."]}, "run_times": {"this_property": ["r²SCAN+U+rVV10 single point with electric field gradients (12 atoms, 240 k-points, spin-polarised): 36 s on 16 vCPUs (AMD EPYC).", "r²SCAN+U+rVV10 single point (12 atoms, 240 k-points, spin-polarised): 46 s on 16 vCPUs (AMD EPYC).", "Together these used 22 vCPU-minutes."]}}